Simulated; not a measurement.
{"formula": "AuVTe4", "space_group": "P2/m", "property": "electric field gradients and quadrupole couplings", "method": {"name": "r²SCAN+rVV10", "program": "dft", "known_error": "These runs use the DFT code's usual PAW data, as the ground state did."}, "notes": ["The gradients are for atoms at rest. Vzz is the tensor's principal value of largest size. A coupling is the size of eQVzz/h, for the isotope's tabulated quadrupole moment Q (Stone, IAEA, INDC(NDS)-0833, 2021). A site's number counts its element's sites in the structure's order.", "Spin–orbit coupling is left out, which can move the gradients at and beside Au and Te. In our tests it moved some heavy elements' by next to nothing, and Bi's in Bi₂Se₃ by over half.", "The gradients are those of the magnetic state, whose order, uneven filling of the orbitals or slight distortion can give a site a gradient or an asymmetry that the structure's symmetry forbids. Where it makes a site's atoms differ, the largest is given. An NQR line leaves out the hyperfine field of that order, which would split it.", "The remaining notes are on the crystal's structure and ground state.", "r²SCAN+rVV10 can give a metal moments that are too large, or that the real one lacks, and can choose the wrong order."], "caution": "Some of these results are doubtful; see the notes after them.", "values": {"sites": {"Au": {"Vzz_1e21_V_per_m2": 26.1, "asymmetry": 0.33, "Vzz_axis": "at 89° to its shortest bond (to Te)", "isotope": "197Au", "quadrupole_coupling_size_MHz": 345, "highest_NQR_line_MHz": 175}, "V": {"Vzz_1e21_V_per_m2": -6.4, "asymmetry": 0.32, "isotope": "51V", "quadrupole_coupling_size_MHz": 8.04, "highest_NQR_line_MHz": 1.71}, "Te1": {"Vzz_1e21_V_per_m2": 55.0, "asymmetry": 0.01}, "Te2": {"Vzz_1e21_V_per_m2": -39.8, "asymmetry": 0.23}}}, "structure": {"cell": {"a": 5.625, "b": 3.959, "c": 7.486, "beta": 89.15}, "sites": [["Au", "1a", 0, 0, 0], ["V", "1f", 0, 0.5, 0.5], ["Te", "2m", 0.3031, 0, 0.6219], ["Te", "2n", 0.2255, 0.5, 0.169]], "relaxed_in": "r²SCAN+rVV10", "starting_structure": "a calculated one, made by putting other elements into a structure from the Materials Project or the Crystallography Open Database and relaxing it with the learned potential PET-OMat"}, "ground_state": {"method": "r²SCAN+rVV10", "program": "dft", "energy_above_hull_meV_per_atom": 34, "magnetic_order": "antiferromagnetic"}, "notes_on_the_results": {"notes": ["By Löwdin's projections in the DFT code, Au's d orbitals hold 9.56 electrons, and dxy + dx²−y² − (dxz + dyz)/2 − dz² is −0.24, with z along the axis of Vzz. These counts move charge from anions to cations, so they compare only between sites with like neighbours, and to about 0.03 electron. A positive imbalance makes Vzz more positive, but uneven p orbitals, which aren't counted, often outweigh it.", "The gradient at Au is less sure than the known error says. Those of linear gold(I) were 11 to 38% too small, and those of square-planar gold(III) up to 1.9 mm/s off, most of all where the measured one is near zero.", "At V, Te1 and Te2, a coarser mesh of k-points may change the gradient by up to a quarter, or by 0.04 × 10²¹ V/m² where it is small."]}, "run_times": {"this_property": ["r²SCAN+rVV10 single point with electric field gradients (12 atoms, 528 k-points, spin-polarised): 2.0 min on 16 vCPUs (Intel Xeon).", "r²SCAN+rVV10 single point with electric field gradients on a coarser k-mesh as a check (12 atoms, 294 k-points, spin-polarised): 2.5 min on 16 vCPUs (Intel Xeon).", "r²SCAN+rVV10 single point (12 atoms, 294 k-points, spin-polarised): 1.8 min on 16 vCPUs (AMD EPYC).", "Together these used 1.7 vCPU-hours."]}}